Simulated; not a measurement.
{"formula": "Ag3TaTe4", "space_group": "P-43m", "property": "infrared spectrum", "method": {"name": "r²SCAN+rVV10, from the harmonic vibrations at Γ and the Born charges, with the response to a field in r²SCAN", "program": "dft", "known_error": "In our tests of r²SCAN on 200 measured infrared and Raman lines of 41 crystals, half of the frequencies were within 1.6% and nine in ten within 7%, soft ones worst, but no intensity was compared with a measurement."}, "notes": ["By symmetry, the optical modes are A1 + E, seen in Raman spectra alone; 4T2, seen in both Raman and infrared spectra; and 2T1, seen in neither.", "Only a few kinds of bond are examined in naming a mode's motion, so it may also stretch others.", "The lines are at their harmonic, transverse frequencies. Stability away from Γ wasn't calculated. Intensities are areas, averaged over directions and for a mole of the formula as it's written. A relative one has the largest as 100, and is null where symmetry forbids the line. Only the main shares of the kinetic energy are given.", "The values leave out spin–orbit coupling.", "The remaining notes are on the crystal's structure and ground state.", "r²SCAN+rVV10 puts Cu's and Ag's filled d levels too high, so such a compound's gap is typically 0.6 to 1.1 eV too narrow, and can close.", "With spin–orbit coupling a gap in r²SCAN+rVV10 is usually too narrow, so it needn't be nearer the real one than the gap without."], "structure": {"cell": {"a": 6.352}, "sites": [["Ag", "3c", 0, 0.5, 0.5], ["Ta", "1b", 0.5, 0.5, 0.5], ["Te", "4e", 0.2548, 0.2548, 0.2548]], "relaxed_in": "r²SCAN+rVV10", "starting_structure": "a calculated one, made by putting other elements into a structure from the Materials Project or the Crystallography Open Database and relaxing it with the learned potential PET-OMat"}, "values": {"infrared_active_lines": 4, "strongest_line_cm-1": 199, "its_intensity_km_per_mol": 98.7, "total_intensity_km_per_mol": 130, "highest_polar_longitudinal_frequency_cm-1": 201, "lines": [{"frequency_cm-1": 34, "symmetry": "T1", "relative_intensity": null, "raman_active": false, "kinetic_energy": "Ag 57%, Te 43%"}, {"frequency_cm-1": 76, "symmetry": "T2", "relative_intensity": 30, "raman_active": true, "kinetic_energy": "Te 49%, Ag 38%"}, {"frequency_cm-1": 109, "symmetry": "T2", "relative_intensity": 0, "raman_active": true, "kinetic_energy": "Ag 76%, Ta 22%"}, {"frequency_cm-1": 134, "symmetry": "E", "relative_intensity": null, "raman_active": true, "kinetic_energy": "Te 100%"}, {"frequency_cm-1": 150, "symmetry": "T1", "relative_intensity": null, "raman_active": false, "kinetic_energy": "Te 57%, Ag 43%", "motion": "stretches Ag–Te"}, {"frequency_cm-1": 154, "symmetry": "T2", "relative_intensity": 2, "raman_active": true, "kinetic_energy": "Te 53%, Ag 47%", "motion": "stretches Ag–Te"}, {"frequency_cm-1": 164, "symmetry": "A1", "relative_intensity": null, "raman_active": true, "kinetic_energy": "Te 100%", "motion": "stretches Ta–Te"}, {"frequency_cm-1": 199, "symmetry": "T2", "relative_intensity": 100, "raman_active": true, "kinetic_energy": "Ta 46%, Te 46%", "motion": "stretches Ta–Te"}]}, "ground_state": {"method": "r²SCAN+rVV10", "program": "dft", "energy_above_hull_meV_per_atom": 0, "magnetic_order": "none"}, "notes_on_the_results": {"notes": ["The Born charges, as means over directions and each element's atoms, are 0.37 for Ag, 1.23 for Ta and −0.58 for Te. A line's dipole needn't follow from the mean Born charges, since their principal values run from −1.75 to 0.01 for Te. A flat surface's strongest phonon polariton, at which the permittivity is −1, lies at 201 cm⁻¹.", "The remaining notes are on the crystal's structure and ground state.", "The crystal's relaxation began in space group Cmm2 with 8 atoms in the primitive cell, and ended within 0.03 Å of the higher symmetry of space group P-43m."]}, "run_times": {"this_property": ["r²SCAN+rVV10 finite-difference Γ-point phonons with their ground state (8 atoms, 54 k-points): 6.3 min on 16 vCPUs (Intel Xeon).", "r²SCAN DFPT permittivity and Born charges with their ground state (8 atoms, 54 k-points, 288-point k-mesh for the field's response in a reduced basis): 3.7 min on 16 vCPUs (AMD EPYC).", "Together these used 2.7 vCPU-hours."]}}